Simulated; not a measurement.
{"series": "Ions by the loss of acac from Ru(acac)ₙ, in the gas", "what_changes": "the number of acac ligands, n", "about": "These values are gathered from the members' own records, and the series may have further members that aren't given here. A pair of members is compared in the methods that have both. The methods disagree on it if two put it in opposite orders, each by more than any stated margin, and it's otherwise too close to tell if one is within that margin. Signs are counted likewise. A percentage is null where the mean size is within the margin. Agreement between methods doesn't show that they're right.", "quantities": [{"quantity": "the threshold at 0 K of dissociative attachment, with the electron on what is lost, in eV", "methods_and_checks": ["A threshold is the least energy that an electron has to bring for the parts at rest, with no barrier or resonance calculated, and a negative one means that the step gives out energy. Single points in PySCF, in a triple-zeta basis with diffuse functions (quadruple zeta for CCSD(T)), on ωB97X-D3(BJ) structures, with a shared spin–orbit shift and, unless the value is vertical, zero-point energy. A member may never have been made. Each ion has the lowest form that any start reached. Other isomers weren't searched for, and may lie lower. Thresholds of attachment aren't checked against measurements."], "members": [{"member": "e⁻ + Ru(acac) → Ru + acac⁻", "note": "The quartet of Ru(acac) lies too close to its doublet to be sure of its spin. One determinant may give only part of the spin–orbit lowering of the free Ru, so thresholds that produce it may be too high.", "ωB97M-V": 0.75, "PBE0-D3(BJ)": 0.52, "r²SCAN-D4": 0.7, "B2GP-PLYP-D3(BJ)": 0.57, "CCSD(T)": 0.57}, {"member": "e⁻ + Ru(acac)2 → Ru(acac) + acac⁻", "note": "The quartet of Ru(acac) lies too close to its doublet to be sure of its spin.", "ωB97M-V": 1.71, "PBE0-D3(BJ)": 1.85, "r²SCAN-D4": 2.04, "B2GP-PLYP-D3(BJ)": 1.88}, {"member": "e⁻ + Ru(acac)3 → Ru(acac)2 + acac⁻", "ωB97M-V": 0.48, "PBE0-D3(BJ)": 0.43, "r²SCAN-D4": 0.67, "B2GP-PLYP-D3(BJ)": 0.52}], "agreement": {"margin": 0.05, "all methods": {"on_each_member's_sign": {"agree": 3, "disagree": 0}, "on_each_pair's_order": {"agree": 2, "disagree": 0, "too_close_to_tell": 1}}, "PBE0-D3(BJ) against ωB97M-V": {"on_each_member's_sign": {"agree": 3, "disagree": 0}, "on_each_pair's_order": {"agree": 3, "disagree": 0}, "mean_difference": -0.0467, "mean_absolute_difference_as_percent_of_the_mean_size": 14.3, "mean_absolute_difference_in_changes_between_members_as_percent_of_their_mean_size": 30.1}, "r²SCAN-D4 against ωB97M-V": {"on_each_member's_sign": {"agree": 3, "disagree": 0}, "on_each_pair's_order": {"agree": 2, "disagree": 0, "too_close_to_tell": 1}, "mean_difference": 0.157, "mean_absolute_difference_as_percent_of_the_mean_size": 19.4, "mean_absolute_difference_in_changes_between_members_as_percent_of_their_mean_size": 30.9}, "B2GP-PLYP-D3(BJ) against ωB97M-V": {"on_each_member's_sign": {"agree": 3, "disagree": 0}, "on_each_pair's_order": {"agree": 2, "disagree": 0, "too_close_to_tell": 1}, "mean_difference": 0.01, "mean_absolute_difference_as_percent_of_the_mean_size": 13.3, "mean_absolute_difference_in_changes_between_members_as_percent_of_their_mean_size": 28.5}}}, {"quantity": "the threshold at 0 K of dissociative ionisation, in eV", "methods_and_checks": ["A threshold is the least energy that an electron has to bring for the parts at rest, with no barrier or resonance calculated, and a negative one means that the step gives out energy. Single points in PySCF, in a triple-zeta basis with diffuse functions (quadruple zeta for CCSD(T)), on ωB97X-D3(BJ) structures, with a shared spin–orbit shift and, unless the value is vertical, zero-point energy. A member may never have been made. Each ion has the lowest form that any start reached. Other isomers weren't searched for, and may lie lower. The check that follows covers only the members that are marked as within it. On 16 measured thresholds of dissociative ionisation (of halomethanes, three hydrides and three carbonyls), ωB97M-V is off by a mean of 0.25 eV (2.1%), which passes the limit of 3% that was set beforehand, as do its trends."], "members": [{"member": "e⁻ + Ru(acac) → Ru⁺ + acac + 2 e⁻", "note": "CCSD(T) is unsure, since its triples move it by 0.66 eV for this value. The quartet of Ru(acac) lies too close to its doublet to be sure of its spin. Its own record has more doubts.", "ωB97M-V": 10.35, "PBE0-D3(BJ)": 10.52, "r²SCAN-D4": 10.92, "B2GP-PLYP-D3(BJ)": 10.53, "CCSD(T)": 10.53}, {"member": "e⁻ + Ru(acac)2 → Ru(acac)⁺ + acac + 2 e⁻", "ωB97M-V": 10.96, "PBE0-D3(BJ)": 10.93, "r²SCAN-D4": 11.12, "B2GP-PLYP-D3(BJ)": 11.18}, {"member": "e⁻ + Ru(acac)3 → Ru(acac)2⁺ + acac + 2 e⁻", "note": "In PBE0-D3(BJ) and r²SCAN-D4, Ru(acac)2⁺ slid away from the electronic state that it started in.", "ωB97M-V": 9.74, "PBE0-D3(BJ)": 9.39, "r²SCAN-D4": 9.52, "B2GP-PLYP-D3(BJ)": 9.75}], "agreement": {"margin": 0.05, "all methods": {"on_each_member's_sign": {"agree": 3, "disagree": 0}, "on_each_pair's_order": {"agree": 3, "disagree": 0}}, "PBE0-D3(BJ) against ωB97M-V": {"on_each_member's_sign": {"agree": 3, "disagree": 0}, "on_each_pair's_order": {"agree": 3, "disagree": 0}, "mean_difference": -0.07, "mean_absolute_difference_as_percent_of_the_mean_size": 1.8, "mean_absolute_difference_in_changes_between_members_as_percent_of_their_mean_size": 42.6}, "r²SCAN-D4 against ωB97M-V": {"on_each_member's_sign": {"agree": 3, "disagree": 0}, "on_each_pair's_order": {"agree": 3, "disagree": 0}, "mean_difference": 0.17, "mean_absolute_difference_as_percent_of_the_mean_size": 3.1, "mean_absolute_difference_in_changes_between_members_as_percent_of_their_mean_size": 64.8}, "B2GP-PLYP-D3(BJ) against ωB97M-V": {"on_each_member's_sign": {"agree": 3, "disagree": 0}, "on_each_pair's_order": {"agree": 3, "disagree": 0}, "mean_difference": 0.137, "mean_absolute_difference_as_percent_of_the_mean_size": 1.3, "mean_absolute_difference_in_changes_between_members_as_percent_of_their_mean_size": 17.2}}}, {"quantity": "the threshold at 0 K of dissociative attachment, with the electron on what remains, in eV", "methods_and_checks": ["A threshold is the least energy that an electron has to bring for the parts at rest, with no barrier or resonance calculated, and a negative one means that the step gives out energy. Single points in PySCF, in a triple-zeta basis with diffuse functions (quadruple zeta for CCSD(T)), on ωB97X-D3(BJ) structures, with a shared spin–orbit shift and, unless the value is vertical, zero-point energy. A member may never have been made. Each ion has the lowest form that any start reached. Other isomers weren't searched for, and may lie lower. Thresholds of attachment aren't checked against measurements."], "members": [{"member": "e⁻ + Ru(acac) → Ru⁻ + acac", "note": "The quartet of Ru(acac) lies too close to its doublet to be sure of its spin. One determinant may give only part of the spin–orbit lowering of the free Ru⁻, so thresholds that produce it may be too high.", "ωB97M-V": 2.52, "PBE0-D3(BJ)": 2.43, "r²SCAN-D4": 2.57, "B2GP-PLYP-D3(BJ)": 2.52, "CCSD(T)": 2.29}, {"member": "e⁻ + Ru(acac)2 → Ru(acac)⁻ + acac", "ωB97M-V": 3.88, "PBE0-D3(BJ)": 3.84, "r²SCAN-D4": 3.94, "B2GP-PLYP-D3(BJ)": 4.0}, {"member": "e⁻ + Ru(acac)3 → Ru(acac)2⁻ + acac", "ωB97M-V": 2.22, "PBE0-D3(BJ)": 2.09, "r²SCAN-D4": 2.25, "B2GP-PLYP-D3(BJ)": 2.01}], "agreement": {"margin": 0.05, "all methods": {"on_each_member's_sign": {"agree": 3, "disagree": 0}, "on_each_pair's_order": {"agree": 3, "disagree": 0}}, "PBE0-D3(BJ) against ωB97M-V": {"on_each_member's_sign": {"agree": 3, "disagree": 0}, "on_each_pair's_order": {"agree": 3, "disagree": 0}, "mean_difference": -0.0867, "mean_absolute_difference_as_percent_of_the_mean_size": 3.0, "mean_absolute_difference_in_changes_between_members_as_percent_of_their_mean_size": 5.4}, "r²SCAN-D4 against ωB97M-V": {"on_each_member's_sign": {"agree": 3, "disagree": 0}, "on_each_pair's_order": {"agree": 3, "disagree": 0}, "mean_difference": 0.0467, "mean_absolute_difference_as_percent_of_the_mean_size": 1.6, "mean_absolute_difference_in_changes_between_members_as_percent_of_their_mean_size": 1.8}, "B2GP-PLYP-D3(BJ) against ωB97M-V": {"on_each_member's_sign": {"agree": 3, "disagree": 0}, "on_each_pair's_order": {"agree": 3, "disagree": 0}, "mean_difference": -0.03, "mean_absolute_difference_as_percent_of_the_mean_size": 3.8, "mean_absolute_difference_in_changes_between_members_as_percent_of_their_mean_size": 19.9}}}]}